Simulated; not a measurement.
{"formula": "Th3Tl5", "space_group": "Cmcm", "property": "plasma frequency and Fermi velocity", "method": {"name": "r²SCAN", "program": "The DFT code and BoltzTraP2 26.3.1", "known_error": "In our tests on 28 metals, its plasma frequencies missed the measured ones by 13% in the median and were mostly too high, most of all in the magnets Fe and FeSn, at 1.7 and 2.6 times the measured."}, "notes": ["BoltzTraP2 interpolated the bands from 1440 irreducible k-points. The sums over the Fermi surface are at 300 K, without spin–orbit coupling. The plasma frequency is Drude's, unscreened. All electrons are taken to have one mean free path λ, which isn't calculated. Correlations that make electrons heavier are left out."], "values": {"plasma_frequency_eV": 2.62, "rms_fermi_velocity_1e5_m_per_s": 3.72, "resistivity_times_mean_free_path_1e-16_ohm_m2": 28.7, "lowest_plasma_frequency_eV": 2.56, "highest_plasma_frequency_eV": 2.67, "resistivity_times_mean_free_path_along_best_axis_1e-16_ohm_m2": 28.2, "resistivity_times_mean_free_path_along_worst_axis_1e-16_ohm_m2": 29.6}, "structure": {"cell": {"a": 10.375, "b": 8.388, "c": 10.474}, "sites": [["Th", "4c", 0, 0.1216, 0.25], ["Th", "8e", 0.2924, 0, 0], ["Tl", "4c", 0, 0.5089, 0.25], ["Tl", "8f", 0, 0.1976, 0.5448], ["Tl", "8g", 0.2148, 0.7844, 0.25]], "relaxed_in": "r²SCAN", "starting_structure": "a calculated one from the Materials Project"}, "ground_state": {"method": "r²SCAN", "program": "dft", "energy_above_hull_meV_per_atom": 0, "magnetic_order": "none"}, "notes_on_the_results": {"notes": ["The plasma frequency is 2.67 eV along b, 2.63 along a and 2.56 along c, with a root mean square of 2.62. On their own k-mesh, these sums have 0.54 states per eV and atom at the Fermi level.", "The resistivity times λ is 28.2 × 10⁻¹⁶ Ω m² along c, 28.2 along a and 29.6 along b, with a harmonic mean of 28.7."]}, "run_times": {"this_property": ["r²SCAN single point with band energies, 9 runs (16 atoms, 108 k-points): from 19 s (bands at 42 k-points) to 3.1 min (bands at 1,440 k-points) on 16 vCPUs (AMD EPYC), summing to 12 min.", "BoltzTraP2, band interpolation and Boltzmann transport, 5 runs (16 atoms): from 2 s (8 bands, 42 irreducible k-points) to 10 s (10 bands, 1,440 irreducible k-points) on 4 vCPUs (Intel Xeon), summing to 22 s.", "Together these used 3.2 vCPU-hours."]}}